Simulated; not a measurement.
{"material": "amorphous Ti₀.₉Zr₀.₁O₂ on GaP", "family": "amorphous insulators on silicon, germanium and other cubic channels", "design": {"channel": "GaP", "host": "Ti", "guest": "Zr", "share": 0.1, "nitrogen": 0}, "what": "one periodic stack of amorphous Ti₀.₉Zr₀.₁O₂ and GaP(001), with two interfaces", "formula": "Ga48Ti36Zr4O92P40", "method": "A stack is periodic, with two abrupt interfaces on GaP(001), and has no native oxide, interlayer, hydrogen or fixed charge. Both of the channel's faces end in Ga. The insulator has just enough extra anions to take the electrons of the faces' cut bonds. The insulator was melted and quenched between the faces by the learned potential PET-MAD, with every mass set to 25 u, under restraints that keep the channel whole, its back bonds free of anions, the anions apart and the film unpolarised. Then r²SCAN relaxed it for up to about eight steps at one k-point, with the channel's inner planes held, and lined up the two sides by the potentials at their atoms. The insulator's edges are medians over 6 cells of the glass alone, which PET-MAD quenched and r²SCAN relaxed. They are from PBE0 with 1/ε∞ of exact exchange, in one snapshot of PET-MAD's zero-point and 300 K vibrations. The channel's edges are HSE06's at r²SCAN's lattice, with the valence edge raised as spin–orbit coupling raises r²SCAN's. The code is our DFT code, but for the channel's lattice and spin–orbit shift and the glass's ε∞, which are VASP's.", "check_against_measurements": {"summary": "This method failed its check, against internal photoemission from one group on 12 channels and photoemission from seven groups on silicon. Between channels, a change in the insulator's conduction edge over the channel's valence edge was 0.68 eV off (root mean square), where 0.5 was allowed and predicting no change gives 0.70. A change of insulator was 0.69 eV off for electrons, against 0.64, and 0.87 for holes, against 0.92. Without silica, both were about twice as far off as predicting no change. Against internal photoemission, the conduction edges of insulators other than silica lay 0.5 eV too low on silicon, on average, and 0.5 eV too high on germanium. Barriers for holes were 0.7 eV too high on average, and Al₂O₃'s and HfO₂'s on silicon 0.9 to 2.3 eV too high. Nine of the alloy channels weren't compared, SiGe among them. The channel's gap, which the barrier for electrons subtracts, is unchecked, as are the density, the permittivity and the bonds.", "properties": {}}, "caveats": ["The potential feels no long-range field, and it sets where the ions near the interface end up, and so the interface's dipole. Melting eight pairs again in r²SCAN moved their mean barriers by up to 0.7 eV, and the standard errors leave that out.", "A stack has a gap if r²SCAN gives it over 0.3 eV at its one k-point. The others are averaged in, and the mean is unsound if they are the majority.", "By our own rule, a cell is partly crystallised if its cations' strongest Bragg peak is over half a perfect crystal's. Glassy ones have 0.15 to 0.4 of it, and some lie between.", "The hybrid's gaps of these glasses can miss those of real films by about 2 eV either way. Silica's is 9.9 eV against a measured 8.9 (Afanas'ev and Stesmans, 2000)."], "this_stack": {"electron_barrier_ev": -0.143, "hole_barrier_ev": 2.742, "r2scan_gap_at_one_k_point_ev": 1.32}, "mean_of_all_stacks": {"electron_barrier_ev": 0.185, "hole_barrier_ev": 2.413, "percent_with_a_gap": 100.0}, "partly_crystallised": false, "strongest_bragg_peak_of_the_cations": 0.309, "mean_atom_of_the_channel_faces": {"bonds_to_insulator_anions": 2.0, "bonds_to_insulator_cations": 0.125, "bonds_along_the_face": 0.0, "share_with_under_four_bonds": 0.0}, "largest_force_left_ev_angstrom": 0.068, "quench_ps": 13.8, "structure_from_learned_potential": {"lattice_angstrom": [[10.9, 0.0, 0.0], [0.0, 10.9, 0.0], [0.0, 0.0, 30.329]], "sites_fractional": [["Ga", 0.0159, 0.0283, 0.4528], ["Ga", 0.2418, 0.2509, 0.4454], ["Ga", 0.0066, 0.5248, 0.4478], ["Ga", 0.2325, 0.7127, 0.4482], ["Ga", 0.4888, 0.0124, 0.4443], ["Ga", 0.7159, 0.2155, 0.4497], ["Ga", 0.4674, 0.4425, 0.4638], ["Ga", 0.7319, 0.7255, 0.4431], ["P", 0.1113, 0.375, 0.4044], ["P", 0.364, 0.1262, 0.3998], ["P", 0.1236, 0.8751, 0.4096], ["P", 0.3781, 0.6027, 0.4086], ["P", 0.6171, 0.369, 0.4093], ["P", 0.8686, 0.1199, 0.4064], ["P", 0.608, 0.867, 0.405], ["P", 0.8739, 0.6271, 0.3991], ["Ga", 0.9934, 0.2481, 0.3598], ["Ga", 0.243, 0.9928, 0.3594], ["Ga", 0.0012, 0.7553, 0.3596], ["Ga", 0.2472, 0.4946, 0.3609], ["Ga", 0.4984, 0.2495, 0.359], ["Ga", 0.7436, 0.9911, 0.3607], ["Ga", 0.4889, 0.7383, 0.3607], ["Ga", 0.7461, 0.4955, 0.3602], ["P", 0.125, 0.125, 0.3145], ["P", 0.375, 0.375, 0.3145], ["P", 0.125, 0.625, 0.3145], ["P", 0.375, 0.875, 0.3145], ["P", 0.625, 0.125, 0.3145], ["P", 0.875, 0.375, 0.3145], ["P", 0.625, 0.625, 0.3145], ["P", 0.875, 0.875, 0.3145], ["Ga", 0.0, 0.0, 0.2695], ["Ga", 0.25, 0.25, 0.2695], ["Ga", 0.0, 0.5, 0.2695], ["Ga", 0.25, 0.75, 0.2695], ["Ga", 0.5, 0.0, 0.2695], ["Ga", 0.75, 0.25, 0.2695], ["Ga", 0.5, 0.5, 0.2695], ["Ga", 0.75, 0.75, 0.2695], ["P", 0.125, 0.375, 0.2246], ["P", 0.375, 0.125, 0.2246], ["P", 0.125, 0.875, 0.2246], ["P", 0.375, 0.625, 0.2246], ["P", 0.625, 0.375, 0.2246], ["P", 0.875, 0.125, 0.2246], ["P", 0.625, 0.875, 0.2246], ["P", 0.875, 0.625, 0.2246], ["Ga", 0.0, 0.25, 0.1797], ["Ga", 0.25, 0.0, 0.1797], ["Ga", 0.0, 0.75, 0.1797], ["Ga", 0.25, 0.5, 0.1797], ["Ga", 0.5, 0.25, 0.1797], ["Ga", 0.75, 0.0, 0.1797], ["Ga", 0.5, 0.75, 0.1797], ["Ga", 0.75, 0.5, 0.1797], ["P", 0.125, 0.125, 0.1348], ["P", 0.375, 0.375, 0.1348], ["P", 0.125, 0.625, 0.1348], ["P", 0.375, 0.875, 0.1348], ["P", 0.625, 0.125, 0.1348], ["P", 0.875, 0.375, 0.1348], ["P", 0.625, 0.625, 0.1348], ["P", 0.875, 0.875, 0.1348], ["Ga", 0.0072, 0.9972, 0.0879], ["Ga", 0.2541, 0.2455, 0.088], ["Ga", 0.0035, 0.5017, 0.0888], ["Ga", 0.251, 0.7486, 0.0883], ["Ga", 0.4984, 0.0062, 0.0872], ["Ga", 0.7551, 0.2473, 0.0883], ["Ga", 0.5049, 0.5006, 0.0898], ["Ga", 0.7464, 0.7534, 0.0895], ["P", 0.1377, 0.3788, 0.0437], ["P", 0.375, 0.1297, 0.0368], ["P", 0.1231, 0.8657, 0.0416], ["P", 0.3974, 0.6401, 0.0461], ["P", 0.6282, 0.3743, 0.043], ["P", 0.8941, 0.1349, 0.0435], ["P", 0.6292, 0.8846, 0.0444], ["P", 0.8801, 0.636, 0.0451], ["Ga", 0.0013, 0.2775, 0.9962], ["Ga", 0.2561, 0.9771, 0.9955], ["Ga", 0.973, 0.771, 0.9919], ["Ga", 0.2856, 0.5002, 0.0076], ["Ga", 0.4965, 0.2723, 0.9923], ["Ga", 0.7718, 0.9992, 0.0032], ["Ga", 0.4905, 0.7919, 0.9946], ["Ga", 0.7689, 0.4972, 0.0055], ["O", 0.7621, 0.2779, 0.506], ["Ti", 0.0807, 0.2381, 0.7099], ["O", 0.2612, 0.7778, 0.5894], ["O", 0.2942, 0.2986, 0.9061], ["O", 0.4449, 0.402, 0.8414], ["O", 0.9049, 0.5046, 0.6248], ["O", 0.333, 0.7601, 0.4954], ["Ti", 0.0385, 0.0797, 0.9134], ["O", 0.1838, 0.9441, 0.5375], ["O", 0.7975, 0.7973, 0.8913], ["O", 0.4986, 0.8938, 0.5655], ["O", 0.1976, 0.5964, 0.9706], ["O", 0.8052, 0.8357, 0.4808], ["O", 0.8052, 0.9367, 0.8128], ["O", 0.6549, 0.0456, 0.8794], ["O", 0.1391, 0.1206, 0.7561], ["Zr", 0.8726, 0.4443, 0.9124], ["Ti", 0.8336, 0.8885, 0.533], ["O", 0.8161, 0.0014, 0.6599], ["Ti", 0.6694, 0.6666, 0.9079], ["O", 0.3437, 0.3418, 0.478], ["Ti", 0.3495, 0.3797, 0.7937], ["Ti", 0.0923, 0.8611, 0.583], ["O", 0.1443, 0.0267, 0.9522], ["O", 0.7844, 0.4181, 0.7901], ["O", 0.1157, 0.1495, 0.8632], ["O", 0.8287, 0.212, 0.6025], ["Ti", 0.8277, 0.3712, 0.6436], ["O", 0.2106, 0.8053, 0.7734], ["Ti", 0.5795, 0.4699, 0.5802], ["O", 0.7286, 0.7954, 0.5694], ["O", 0.952, 0.2877, 0.7496], ["O", 0.0642, 0.7601, 0.6355], ["O", 0.4524, 0.7786, 0.7405], ["Ti", 0.5406, 0.4063, 0.686], ["Ti", 0.2323, 0.7, 0.6444], ["O", 0.993, 0.8723, 0.7378], ["O", 0.2364, 0.177, 0.5724], ["Ti", 0.8885, 0.8139, 0.7769], ["O", 0.3136, 0.5423, 0.8895], ["O", 0.3998, 0.414, 0.9729], ["O", 0.128, 0.4094, 0.7193], ["Ti", 0.9336, 0.652, 0.6528], ["O", 0.773, 0.3103, 0.8938], ["O", 0.5911, 0.9943, 0.7126], ["O", 0.7494, 0.5561, 0.9475], ["Ti", 0.4455, 0.6136, 0.7373], ["O", 0.7318, 0.508, 0.5635], ["O", 0.0023, 0.6908, 0.9361], ["Ti", 0.6672, 0.9912, 0.7709], ["O", 0.5417, 0.2746, 0.9308], ["O", 0.5557, 0.5566, 0.7879], ["O", 0.9853, 0.6137, 0.7055], ["O", 0.9599, 0.2555, 0.6645], ["Ti", 0.7228, 0.5734, 0.8114], ["O", 0.6664, 0.5973, 0.4742], ["Ti", 0.8474, 0.1769, 0.5438], ["O", 0.8732, 0.895, 0.9739], ["O", 0.2227, 0.2648, 0.6676], ["Ti", 0.7163, 0.8798, 0.6815], ["O", 0.5347, 0.9545, 0.8018], ["Ti", 0.338, 0.8683, 0.536], ["Zr", 0.9643, 0.487, 0.7527], ["Ti", 0.941, 0.0954, 0.6413], ["O", 0.5821, 0.7468, 0.9457], ["O", 0.601, 0.1107, 0.4754], ["O", 0.8589, 0.0918, 0.9109], ["Ti", 0.7383, 0.4727, 0.505], ["O", 0.114, 0.6251, 0.4732], ["O", 0.5426, 0.5358, 0.8975], ["Ti", 0.9762, 0.7703, 0.8817], ["O", 0.0402, 0.2496, 0.935], ["O", 0.9864, 0.7592, 0.8205], ["O", 0.1432, 0.1338, 0.4764], ["O", 0.6802, 0.1155, 0.9721], ["Ti", 0.4362, 0.9333, 0.6941], ["O", 0.392, 0.4186, 0.7267], ["Ti", 0.1144, 0.1192, 0.5393], ["O", 0.4979, 0.1656, 0.5729], ["Zr", 0.1596, 0.9406, 0.7241], ["O", 0.8879, 0.3951, 0.9793], ["O", 0.2875, 0.0001, 0.8242], ["O", 0.6174, 0.6876, 0.8464], ["O", 0.4156, 0.3773, 0.6393], ["O", 0.3436, 0.9867, 0.74], ["O", 0.7361, 0.1433, 0.7721], ["Ti", 0.2283, 0.1471, 0.8074], ["O", 0.1507, 0.7175, 0.8714], ["Ti", 0.382, 0.8842, 0.7959], ["O", 0.365, 0.2164, 0.7838], ["O", 0.8176, 0.4119, 0.7009], ["Ti", 0.4356, 0.4048, 0.9099], ["O", 0.3248, 0.5664, 0.7909], ["O", 0.5687, 0.5638, 0.6995], ["O", 0.5646, 0.8372, 0.6525], ["Ti", 0.555, 0.0558, 0.5372], ["O", 0.5467, 0.4309, 0.5214], ["O", 0.7283, 0.034, 0.5467], ["Ti", 0.7668, 0.2944, 0.7502], ["O", 0.9748, 0.7994, 0.5518], ["O", 0.5202, 0.6219, 0.5915], ["O", 0.8126, 0.5641, 0.8645], ["Ti", 0.4624, 0.598, 0.8418], ["Ti", 0.2582, 0.4413, 0.6787], ["O", 0.3701, 0.881, 0.971], ["O", 0.9412, 0.0316, 0.5104], ["Ti", 0.6914, 0.1728, 0.9168], ["Ti", 0.7982, 0.9613, 0.8749], ["O", 0.7434, 0.8524, 0.7402], ["O", 0.2019, 0.3317, 0.8227], ["O", 0.618, 0.2984, 0.7203], ["O", 0.1818, 0.5361, 0.6365], ["O", 0.3246, 0.6147, 0.6892], ["Zr", 0.3539, 0.2016, 0.6216], ["O", 0.6512, 0.3902, 0.6326], ["O", 0.8915, 0.479, 0.4882], ["O", 0.9897, 0.9324, 0.8812], ["O", 0.0695, 0.0632, 0.6802], ["O", 0.0027, 0.2402, 0.5429], ["Ti", 0.1501, 0.3109, 0.884], ["Ti", 0.1897, 0.6786, 0.8109], ["O", 0.4171, 0.995, 0.5008], ["O", 0.0829, 0.5585, 0.7938], ["O", 0.7956, 0.7435, 0.6585], ["O", 0.8268, 0.6442, 0.7732], ["O", 0.0624, 0.4628, 0.8947], ["O", 0.2622, 0.8492, 0.6777], ["Ti", 0.1695, 0.5935, 0.9139], ["Ti", 0.5861, 0.7758, 0.596], ["O", 0.3764, 0.7486, 0.8336], ["O", 0.023, 0.0218, 0.5931], ["O", 0.398, 0.0517, 0.6533]]}, "structure_after_r2scan": {"lattice_angstrom": [[10.9, 0.0, 0.0], [0.0, 10.9, 0.0], [0.0, 0.0, 30.329]], "sites_fractional": [["Ga", 0.017, 0.0287, 0.4534], ["Ga", 0.2437, 0.2528, 0.4465], ["Ga", 0.0084, 0.5258, 0.4475], ["Ga", 0.2318, 0.7125, 0.4494], ["Ga", 0.4879, 0.0121, 0.4451], ["Ga", 0.7155, 0.2146, 0.4507], ["Ga", 0.4669, 0.4454, 0.4627], ["Ga", 0.7321, 0.7287, 0.4425], ["P", 0.1125, 0.3752, 0.4049], ["P", 0.3642, 0.1272, 0.4006], ["P", 0.1255, 0.876, 0.4105], ["P", 0.3781, 0.6042, 0.4091], ["P", 0.6185, 0.3694, 0.4097], ["P", 0.8691, 0.1207, 0.4073], ["P", 0.6077, 0.8691, 0.4051], ["P", 0.8755, 0.6301, 0.3993], ["Ga", 0.9943, 0.2487, 0.3599], ["Ga", 0.2439, 0.9939, 0.3593], ["Ga", 0.0034, 0.757, 0.3594], ["Ga", 0.2472, 0.4948, 0.3608], ["Ga", 0.4991, 0.2497, 0.3592], ["Ga", 0.7447, 0.9925, 0.3606], ["Ga", 0.4896, 0.7389, 0.3604], ["Ga", 0.7474, 0.4966, 0.3603], ["P", 0.125, 0.125, 0.3145], ["P", 0.375, 0.375, 0.3145], ["P", 0.125, 0.625, 0.3145], ["P", 0.375, 0.875, 0.3145], ["P", 0.625, 0.125, 0.3145], ["P", 0.875, 0.375, 0.3145], ["P", 0.625, 0.625, 0.3145], ["P", 0.875, 0.875, 0.3145], ["Ga", 0.0, 0.0, 0.2695], ["Ga", 0.25, 0.25, 0.2695], ["Ga", 0.0, 0.5, 0.2695], ["Ga", 0.25, 0.75, 0.2695], ["Ga", 0.5, 0.0, 0.2695], ["Ga", 0.75, 0.25, 0.2695], ["Ga", 0.5, 0.5, 0.2695], ["Ga", 0.75, 0.75, 0.2695], ["P", 0.125, 0.375, 0.2246], ["P", 0.375, 0.125, 0.2246], ["P", 0.125, 0.875, 0.2246], ["P", 0.375, 0.625, 0.2246], ["P", 0.625, 0.375, 0.2246], ["P", 0.875, 0.125, 0.2246], ["P", 0.625, 0.875, 0.2246], ["P", 0.875, 0.625, 0.2246], ["Ga", 0.0, 0.25, 0.1797], ["Ga", 0.25, 0.0, 0.1797], ["Ga", 0.0, 0.75, 0.1797], ["Ga", 0.25, 0.5, 0.1797], ["Ga", 0.5, 0.25, 0.1797], ["Ga", 0.75, 0.0, 0.1797], ["Ga", 0.5, 0.75, 0.1797], ["Ga", 0.75, 0.5, 0.1797], ["P", 0.125, 0.125, 0.1348], ["P", 0.375, 0.375, 0.1348], ["P", 0.125, 0.625, 0.1348], ["P", 0.375, 0.875, 0.1348], ["P", 0.625, 0.125, 0.1348], ["P", 0.875, 0.375, 0.1348], ["P", 0.625, 0.625, 0.1348], ["P", 0.875, 0.875, 0.1348], ["Ga", 0.0069, 0.9962, 0.0886], ["Ga", 0.2535, 0.2454, 0.0885], ["Ga", 0.0034, 0.5007, 0.0891], ["Ga", 0.2507, 0.7482, 0.0889], ["Ga", 0.498, 0.0049, 0.0877], ["Ga", 0.7541, 0.2472, 0.089], ["Ga", 0.5045, 0.4998, 0.0902], ["Ga", 0.7469, 0.7527, 0.0901], ["P", 0.1356, 0.3767, 0.044], ["P", 0.3724, 0.1266, 0.0376], ["P", 0.1208, 0.8632, 0.0423], ["P", 0.396, 0.6385, 0.0466], ["P", 0.6254, 0.3719, 0.0435], ["P", 0.8924, 0.133, 0.0446], ["P", 0.6279, 0.8816, 0.0449], ["P", 0.8789, 0.634, 0.0458], ["Ga", 0.9977, 0.2734, 0.9971], ["Ga", 0.2543, 0.9744, 0.9968], ["Ga", 0.9703, 0.7685, 0.9931], ["Ga", 0.2826, 0.4988, 0.0084], ["Ga", 0.4937, 0.2668, 0.9941], ["Ga", 0.7706, 0.997, 0.0048], ["Ga", 0.4869, 0.7881, 0.9961], ["Ga", 0.7665, 0.4943, 0.0069], ["O", 0.7601, 0.2774, 0.5074], ["Ti", 0.0764, 0.2307, 0.7102], ["O", 0.261, 0.774, 0.5916], ["O", 0.287, 0.292, 0.9078], ["O", 0.437, 0.3946, 0.8427], ["O", 0.8991, 0.5042, 0.6257], ["O", 0.3321, 0.7569, 0.4977], ["Ti", 0.0337, 0.0724, 0.915], ["O", 0.1823, 0.9419, 0.54], ["O", 0.7902, 0.79, 0.8933], ["O", 0.4987, 0.8947, 0.5667], ["O", 0.1948, 0.5959, 0.9714], ["O", 0.7954, 0.8348, 0.4844], ["O", 0.7965, 0.9325, 0.8149], ["O", 0.646, 0.0349, 0.8831], ["O", 0.1332, 0.115, 0.7574], ["Zr", 0.8673, 0.4398, 0.9139], ["Ti", 0.8347, 0.8896, 0.5349], ["O", 0.8059, 0.0054, 0.6645], ["Ti", 0.6624, 0.6593, 0.9092], ["O", 0.3447, 0.345, 0.479], ["Ti", 0.344, 0.3718, 0.7946], ["Ti", 0.0888, 0.8566, 0.5839], ["O", 0.1416, 0.0226, 0.9533], ["O", 0.7763, 0.4119, 0.7899], ["O", 0.1088, 0.1426, 0.8643], ["O", 0.8212, 0.2104, 0.6038], ["Ti", 0.8225, 0.3692, 0.6438], ["O", 0.2015, 0.7981, 0.775], ["Ti", 0.5858, 0.4752, 0.5781], ["O", 0.7343, 0.8037, 0.5761], ["O", 0.9426, 0.2803, 0.7498], ["O", 0.0612, 0.7541, 0.6363], ["O", 0.4449, 0.7721, 0.7429], ["Ti", 0.5375, 0.402, 0.6861], ["Ti", 0.2286, 0.6934, 0.6454], ["O", 0.984, 0.868, 0.7401], ["O", 0.2304, 0.1701, 0.5757], ["Ti", 0.8785, 0.8081, 0.7787], ["O", 0.3087, 0.5386, 0.8902], ["O", 0.3954, 0.4095, 0.9739], ["O", 0.1229, 0.4016, 0.7213], ["Ti", 0.9293, 0.6499, 0.6544], ["O", 0.7662, 0.3057, 0.8968], ["O", 0.5808, 0.9901, 0.7163], ["O", 0.7459, 0.5529, 0.9488], ["Ti", 0.4398, 0.6069, 0.7389], ["O", 0.7363, 0.5119, 0.5613], ["O", 0.9971, 0.6843, 0.9374], ["Ti", 0.6565, 0.9873, 0.7743], ["O", 0.5352, 0.268, 0.9322], ["O", 0.5468, 0.5486, 0.7893], ["O", 0.984, 0.6088, 0.7063], ["O", 0.9575, 0.2529, 0.6645], ["Ti", 0.7141, 0.5663, 0.8121], ["O", 0.6669, 0.6002, 0.4735], ["Ti", 0.8435, 0.1766, 0.5449], ["O", 0.8739, 0.8951, 0.9751], ["O", 0.2179, 0.2562, 0.6705], ["Ti", 0.7098, 0.8789, 0.6846], ["O", 0.5249, 0.9464, 0.8052], ["Ti", 0.3374, 0.8666, 0.5373], ["Zr", 0.9568, 0.4806, 0.7527], ["Ti", 0.9322, 0.0925, 0.6424], ["O", 0.5768, 0.7396, 0.9472], ["O", 0.5984, 0.1116, 0.4766], ["O", 0.8517, 0.0865, 0.9114], ["Ti", 0.7378, 0.4732, 0.5021], ["O", 0.1142, 0.6245, 0.4748], ["O", 0.5356, 0.5284, 0.8989], ["Ti", 0.9688, 0.7639, 0.8835], ["O", 0.034, 0.2419, 0.9361], ["O", 0.9748, 0.7534, 0.8223], ["O", 0.1436, 0.1353, 0.4782], ["O", 0.6775, 0.116, 0.9747], ["Ti", 0.4289, 0.9277, 0.6961], ["O", 0.3892, 0.4126, 0.7286], ["Ti", 0.1117, 0.1166, 0.5396], ["O", 0.4945, 0.162, 0.575], ["Zr", 0.1506, 0.9341, 0.7254], ["O", 0.8858, 0.3928, 0.9804], ["O", 0.2786, 0.9925, 0.8262], ["O", 0.6089, 0.6797, 0.8475], ["O", 0.4067, 0.371, 0.643], ["O", 0.3348, 0.9794, 0.742], ["O", 0.7218, 0.1414, 0.7762], ["Ti", 0.2223, 0.1402, 0.8088], ["O", 0.1422, 0.7092, 0.8717], ["Ti", 0.3728, 0.8767, 0.7977], ["O", 0.3605, 0.2076, 0.7856], ["O", 0.8123, 0.4089, 0.701], ["Ti", 0.4304, 0.3958, 0.9121], ["O", 0.3165, 0.5576, 0.7923], ["O", 0.5633, 0.5597, 0.7009], ["O", 0.5607, 0.8347, 0.6548], ["Ti", 0.553, 0.0558, 0.5377], ["O", 0.5479, 0.4334, 0.5208], ["O", 0.7266, 0.0347, 0.5475], ["Ti", 0.7621, 0.286, 0.7509], ["O", 0.9752, 0.7945, 0.5515], ["O", 0.5229, 0.6251, 0.5915], ["O", 0.8035, 0.5556, 0.865], ["Ti", 0.4533, 0.59, 0.8438], ["Ti", 0.254, 0.4343, 0.6806], ["O", 0.3681, 0.8784, 0.9724], ["O", 0.9422, 0.0301, 0.5114], ["Ti", 0.6868, 0.1659, 0.9188], ["Ti", 0.7896, 0.955, 0.8771], ["O", 0.7316, 0.849, 0.7435], ["O", 0.1962, 0.3238, 0.8235], ["O", 0.6164, 0.2895, 0.7177], ["O", 0.1783, 0.5291, 0.6382], ["O", 0.3172, 0.6076, 0.6916], ["Zr", 0.3509, 0.1959, 0.6231], ["O", 0.6464, 0.3937, 0.6318], ["O", 0.8914, 0.473, 0.4862], ["O", 0.9841, 0.9252, 0.8835], ["O", 0.0594, 0.0576, 0.682], ["O", 0.0001, 0.2366, 0.546], ["Ti", 0.1439, 0.3035, 0.8849], ["Ti", 0.1829, 0.6694, 0.8118], ["O", 0.4153, 0.9928, 0.5018], ["O", 0.0726, 0.5508, 0.7952], ["O", 0.7951, 0.7441, 0.6636], ["O", 0.8189, 0.638, 0.7739], ["O", 0.058, 0.4552, 0.8967], ["O", 0.2548, 0.8414, 0.6801], ["Ti", 0.1645, 0.5876, 0.9149], ["Ti", 0.5865, 0.7791, 0.5977], ["O", 0.3674, 0.7403, 0.8352], ["O", 0.0106, 0.0121, 0.595], ["O", 0.3904, 0.0448, 0.6553]]}, "definitions": "The barrier for holes is the channel's valence edge less the insulator's, and that for electrons is the insulator's conduction edge less the channel's. By our own rule, the glass's valence edge passes over one filled level for every 20 anions, which in oxides usually puts it 0.2 to 0.7 eV under the highest, and with nitrogen can put it further. Its conduction edge passes over up to as many empty levels that are spread over fewer than ten atoms.", "run_times": ["r²SCAN and HSE06 on the channel's crystal in our DFT code (8 atoms): 15 s on 16 vCPUs (AMD EPYC).", "melt, quench and vibrations of the glass with PET-MAD, 6 runs (102 atoms): 1,871 to 3,181 s each on 4 vCPUs (AMD EPYC).", "r²SCAN relaxation of the glass in our DFT code, 6 runs (102 atoms): 281 to 571 s each on 16 vCPUs (AMD EPYC, Intel Xeon).", "levels of the glass in our DFT code, once with HSE06 and twice with dielectric-dependent PBE0, 6 runs (102 atoms): 290 to 470 s each on 16 vCPUs (AMD EPYC, Intel Xeon).", "melt and quench of the insulator on the channel with PET-MAD, 10 runs (220 atoms): 668 to 1,738 s each on 16 vCPUs (AMD EPYC, Intel Xeon).", "r²SCAN relaxation of the stack in our DFT code, 10 runs (220 atoms): 208 to 366 s each on 16 vCPUs (Intel Xeon)."]}